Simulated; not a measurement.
{"formula": "AmTaN3", "space_group": "Pnma", "property": "orbital make-up of the electronic states", "method": {"name": "r²SCAN, with Löwdin's projections of the states", "program": "our DFT code", "known_error": "In our tests on 61 crystals, our DFT code and VASP agreed within 0.05 eV on a centre and 1 point on a share nine times in ten, but another choice of orbitals often changes a share by 10 to 60% of itself, and typically moves a centre by 0.1 eV, or by 0.3 for an early metal's d and 0.7 for a metal's p."}, "notes": ["Our DFT code projects the states on free atoms' orbitals, made orthogonal by Löwdin's method, and our own script averages over energy, so counts and shares are approximate.", "A shell's centre is the mean energy of the middle 80% of its filled states, over all its element's atoms, and its marks are the means around their 10% and 90% points. Its count includes its share of the bonds, so a formally empty shell has one too.", "What a shell has below the lowest energy that is counted, as in the 2s bands of N, O and F, is left out, so its count can be short.", "Energies are from the Fermi level, and states are counted down to −12 eV. A shell may have gaps between its marks, so its centre is a mean and needn't be a level. Weight in a distant band can pull a mark far out, and the centre too.", "In reality the 5f states of Am are much changed by spin–orbit coupling and by correlation, which are left out, so their figures are only a rough guide.", "Densities of states are of both spins, and are converged to about 5%, except beside narrow peaks and in dips. Those at the Fermi level are averaged over about 0.1 eV, so beside a steep edge they take in its tail.", "The rest of the states lies in shells that aren't named, such as most elements' outer s, or in no orbital, as between the atoms. Most metals' empty p shells aren't projected on, so their neighbours' counts and shares take in part of that weight.", "The d shell of Am is wide enough to take in part of the neighbours' states, so its weight in the filled states and at the Fermi level can be too high.", "These states are calculated without spin–orbit coupling, which would split Ta 5d.", "The remaining notes are on the crystal's structure and ground state.", "Nearly all the compounds of Am from which the hull is built are copies of like elements' compounds, so a missing competing phase is likelier than usual.", "A partly filled 5f shell has several states in r²SCAN, and a calculation can end in one that is up to 0.1 eV per atom above the lowest, with another gap and another ranking of the magnetic orders. In our tests, r²SCAN's volumes for metals with moments on americium ran from 4 to 15% too large. In our tests against measurement, r²SCAN bound trivalent americium too weakly, by about 0.8 eV for each Am atom, and tetravalent by 0.4. So it can make americium divalent where it really isn't.", "The ground state's moments on americium are the spins alone, without the orbital moments that spin–orbit coupling brings. In trivalent americium, the usual kind, the orbital moment cancels the spin, so americium may really have no moment.", "DFT can miss strong correlation in the 5f bands of americium, so the real states at the Fermi level may be quite different.", "r²SCAN can give a metal moments that are too large, or that the real one lacks, and can choose the wrong order."], "structure": {"cell": {"a": 5.676, "b": 7.941, "c": 5.58}, "sites": [["Am", "4c", 0.0418, 0.25, 0.5016], ["Ta", "4a", 0, 0, 0], ["N", "4c", 0.4707, 0.25, 0.5842], ["N", "8d", 0.1836, 0.5392, 0.6825]], "relaxed_in": "r²SCAN", "starting_structure": "a guess, made by putting other elements into another crystal's structure, with its cell estimated from like compounds, by learned potentials and a fit to DFT's volumes"}, "values": {"filled_shells": {"Am 6d": {"electrons_per_atom": 1.4, "centre_eV": -3.38, "lower_mark_eV": -5.2, "upper_mark_eV": -1.2}, "Am 5f": {"electrons_per_atom": 6.1, "centre_eV": -1.18, "lower_mark_eV": -2.5, "upper_mark_eV": -0.4}, "Ta 5d": {"electrons_per_atom": 2.6, "centre_eV": -3.94, "lower_mark_eV": -5.4, "upper_mark_eV": -1.7}, "N 2p": {"electrons_per_atom": 4.0, "centre_eV": -2.9, "lower_mark_eV": -5.1, "upper_mark_eV": -0.9}}, "states_at_the_fermi_level_per_eV_per_atom": 0.47, "mean_states_per_eV_per_atom_in_ranges_from_the_fermi_level": {"−1.5 to 0 eV": 1.02, "−0.3 to 0 eV": 0.56, "0 to 0.3 eV": 0.44, "0 to 1.5 eV": 0.27}, "shares_at_the_fermi_level_percent": {"Am 5f": 54, "N 2p": 34, "Ta 5d": 6, "Am 6d": 3, "the rest": 3}, "states_at_the_fermi_level_per_eV_per_atom_of_its_element": {"Am 6d": 0.067, "Am 5f": 1.29, "Ta 5d": 0.14, "N 2p": 0.27}}, "ground_state": {"method": "r²SCAN", "program": "our DFT code", "energy_above_hull_meV_per_atom": 88, "magnetic_order": "ferromagnetic"}, "notes_on_the_results": {"notes": ["Within 1.5 eV of the Fermi level the density of states, per eV and atom and averaged over about 0.1 eV, is highest (1.53) at −0.95 eV. It stays above half of that from −2.12 to −0.53 eV, which reaches beyond those 1.5 eV. Within 1.5 eV of the Fermi level it is lowest (0.031) at +1.30 eV."]}, "run_times": {"this_property": ["Our DFT code, r²SCAN single point with density of states (20 atoms, 210 k-points, 1,296-point k-mesh for the density of states, spin-polarised): 3.1 min on 16 vCPUs (Intel Xeon)."]}}